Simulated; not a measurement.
{"formula": "BiOF", "space_group": "P4/nmm", "property": "band gap", "method": {"name": "HSE06, without phonons or spin–orbit coupling, but for the values that name the coupling", "program": "dft", "known_error": "In our tests on 56 compounds of Tl, Pb or Bi, HSE06 without spin–orbit coupling missed the measured gap by 0.5 eV on average, and was usually too wide."}, "notes": ["HSE06's band edges were sought on its k-mesh, at points where the ground state's bands lie at or near their edges, and where its own levels pointed to a narrower gap. So a place that symmetry doesn't fix is usually taken from those bands, and is only rough.", "The change that spin–orbit coupling makes to the gap is from HSE06 made self-consistent with it.", "In our tests on 16 gaps under 4 eV, HSE06 with the coupling was 0.2 eV narrower than measured on average, and it can be 1 eV narrower in an ionic crystal.", "Coordinates of k are in the reciprocal axes of the conventional cell.", "The remaining notes are on the crystal's structure and ground state.", "A crystal with this formula and space group has been made, but this one began from another, predicted structure, and needn't have the same arrangement of atoms."], "values": {"band_gap_eV": 3.83, "gap_type": "indirect", "valence_top_at": "near k = (0.43, 0, 0.5)", "conduction_bottom_at": "Z", "least_direct_gap_eV": 4.27, "least_direct_gap_at": "Z", "band_gap_with_spin_orbit_eV": 3.33, "least_direct_gap_with_spin_orbit_eV": 3.78}, "measured": ["Measured: band gap 3.4 eV.", "Measured: band gap 3.64 eV.", "Measured: band gap 3.6 eV (direct).", "Measured: band gap 3.6 eV (matlockite (PbFCl) type)."], "structure": {"origin_choice": 2, "cell": {"a": 3.979, "c": 5.764}, "sites": [["Bi", "2c", 0.25, 0.25, 0.2152], ["O", "2a", 0.75, 0.25, 0], ["F", "2b", 0.75, 0.25, 0.5]], "relaxed_in": "r²SCAN", "starting_structure": "a calculated one from the Open Quantum Materials Database"}, "ground_state": {"method": "r²SCAN", "program": "dft", "energy_above_hull_meV_per_atom": 23, "band_gap_eV": 3.07, "band_gap_with_spin_orbit_eV": 2.59, "magnetic_order": "none"}, "notes_on_the_results": {"notes": ["The remaining notes are on the crystal's structure and ground state.", "The crystal lies 23 meV per atom above another structure of this formula, one built by analogy with a form of ScOF, in space group Pbcm."]}, "run_times": {"this_property": ["HSE06 single point with band energies, 2 runs (6 atoms): 8 s (75 k-points, bands at 2 k-points) and 10 s (64 k-points, bands at 3 k-points) on 16 vCPUs (AMD EPYC).", "HSE06+SOC single point with band energies (6 atoms, 75 k-points, bands at 2 k-points): 26 s on 16 vCPUs (AMD EPYC).", "Together these used 12 vCPU-minutes."]}}